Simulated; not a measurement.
{"formula": "K4Pu3ZrSe8", "space_group": "R-3m", "property": "orbital make-up of the electronic states", "method": {"name": "r²SCAN+rVV10, with Löwdin's projections of the states", "program": "our DFT code", "known_error": "In our tests on 61 crystals, our DFT code and VASP agreed within 0.05 eV on a centre and 1 point on a share nine times in ten, but another choice of orbitals often changes a share by 10 to 60% of itself, and typically moves a centre by 0.1 eV, or by 0.3 for an early metal's d and 0.7 for a metal's p."}, "notes": ["Our DFT code projects the states on free atoms' orbitals, made orthogonal by Löwdin's method, and our own script averages over energy, so counts and shares are approximate.", "A shell's centre is the mean energy of the middle 80% of its filled states, over all its element's atoms, and its marks are the means around their 10% and 90% points. Its count includes its share of the bonds, so a formally empty shell has one too.", "Energies are from the Fermi level, and states are counted down to −12 eV, or −17 for K 3p, Pu 6d, Zr 4d and Se 4p. A shell may have gaps between its marks, so its centre is a mean and needn't be a level. Weight in a distant band can pull a mark far out, and the centre too.", "In reality the 5f states of Pu are much changed by spin–orbit coupling and by correlation, which are left out, so their figures are only a rough guide.", "Densities of states are of both spins, and are converged to about 5%, except beside narrow peaks and in dips. Those at the Fermi level are averaged over about 0.1 eV, so beside a steep edge they take in its tail.", "The empty d shell of K isn't projected on, though those of Ca, Sr and Ba are. So the other atoms' figures take in part of that weight, and can read up to about a fifth higher than they would beside one of those three.", "The rest of the states lies in shells that aren't named, such as most elements' outer s, or in no orbital, as between the atoms. Most metals' empty p shells aren't projected on, so their neighbours' counts and shares take in part of that weight.", "The d shell of Pu is wide enough to take in part of the neighbours' states, so its weight in the filled states and at the Fermi level can be too high.", "These states are calculated without spin–orbit coupling, which would split Se 4p.", "The remaining notes are on the crystal's structure and ground state.", "A partly filled 5f shell has several states in r²SCAN, and a calculation can end in one that is up to 0.1 eV per atom above the lowest, with another gap and another ranking of the magnetic orders. In our tests, r²SCAN's volumes for metals with moments on plutonium ran from 6% too small to 10% too large.", "The ground state's moments on plutonium are the spins alone, without the orbital moments that spin–orbit coupling brings. The real moments on plutonium, and their order, may be quite different, and in many such metals they vanish.", "DFT can miss strong correlation in the 5f bands of plutonium, so the real states at the Fermi level may be quite different.", "r²SCAN+rVV10 can give a metal moments that are too large, or that the real one lacks, and can choose the wrong order."], "caution": "The crystal's structure or ground state is in some doubt; see the notes after the results.", "structure": {"cell": {"a": 8.433, "c": 22.571}, "sites": [["K", "3a", 0, 0, 0], ["K", "9e", 0.5, 0, 0], ["Pu", "9d", 0.5, 0, 0.5], ["Zr", "3b", 0, 0, 0.5], ["Se", "6c", 0, 0, 0.2386], ["Se", "18h", 0.1564, 0.8436, 0.5684]], "relaxed_in": "r²SCAN+rVV10", "starting_structure": "a calculated one from the Alexandria database"}, "values": {"filled_shells": {"K 3p": {"electrons_per_atom": 6.0, "centre_eV": -15.05, "lower_mark_eV": -15.6, "upper_mark_eV": -14.7}, "Pu 6d": {"electrons_per_atom": 2.0, "centre_eV": null, "lower_mark_eV": null, "upper_mark_eV": -2.7}, "Pu 5f": {"electrons_per_atom": 5.4, "centre_eV": -1.06, "lower_mark_eV": -2.3, "upper_mark_eV": -0.5}, "Zr 4d": {"electrons_per_atom": 2.6, "centre_eV": null, "lower_mark_eV": null, "upper_mark_eV": -1.5}, "Se 4p": {"electrons_per_atom": 4.7, "centre_eV": -3.49, "lower_mark_eV": -4.7, "upper_mark_eV": -2.6}}, "states_at_the_fermi_level_per_eV_per_atom": 0.55, "mean_states_per_eV_per_atom_in_ranges_from_the_fermi_level": {"−1.5 to 0 eV": 0.6, "−0.3 to 0 eV": 0.19, "0 to 0.3 eV": 0.63, "0 to 1.5 eV": 0.52}, "shares_at_the_fermi_level_percent": {"Pu 5f": 70, "Zr 4d": 13, "Pu 6d": 9, "Se 4p": 4, "the rest": 4}, "states_at_the_fermi_level_per_eV_per_atom_of_its_element": {"Pu 6d": 0.27, "Pu 5f": 2.05, "Zr 4d": 1.15, "Se 4p": 0.045}}, "ground_state": {"method": "r²SCAN+rVV10", "program": "our DFT code", "energy_above_hull_meV_per_atom": 11, "magnetic_order": "ferromagnetic", "kind_of_order_is_decided_in_this_method": false}, "notes_on_the_results": {"notes": ["Part of Pu 6d lies far down, among the s bands, which pull its lower mark down to −13.5 eV, and can pull its centre too, which comes out at −5.33 eV, so neither is given as a value.", "Part of Zr 4d lies far down, among the s bands, which pull its lower mark down to −8.8 eV, and can pull its centre too, which comes out at −4.00 eV, so neither is given as a value.", "Within 1.5 eV of the Fermi level the density of states, per eV and atom and averaged over about 0.1 eV, is highest (1.56) at −0.65 eV. It stays above half of that from −0.78 to −0.58 eV. Unaveraged, it is under 0.002, as in a gap or a very light band, from about −0.51 to −0.21 eV.", "The remaining notes are on the crystal's structure and ground state.", "The magnetic order is undecided, since the lowest states are too close to rank with confidence.", "Spin–orbit coupling takes the ground state's density of states at the Fermi level from 0.55 to 0.85 per eV per atom. So large a change may come from a sharp peak, and is then unreliable."]}, "run_times": {"this_property": ["Our DFT code, r²SCAN+rVV10 single point with density of states (16 atoms, 5×5×5 k-mesh, 10×10×10 k-mesh for the density of states, spin-polarised): 3.2 min on 16 vCPUs (Intel Xeon)."]}}